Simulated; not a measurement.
{"formula": "HfSnS3", "space_group": "Pnma", "property": "band gap", "method": {"name": "HSE06, without phonons or spin–orbit coupling, but for the values that name the coupling", "program": "dft", "known_error": "In our tests on 150 semiconductors to which it gave 1 to 4 eV, HSE06 missed the measured gap by 0.3 eV on average, and was up to about 1 eV too narrow in ionic ones."}, "notes": ["HSE06's band edges were sought on its k-mesh, at points where the ground state's bands lie at or near their edges, and where its own levels pointed to a narrower gap. So a place that symmetry doesn't fix is usually taken from those bands, and is only rough.", "The change that spin–orbit coupling makes to the gap is from HSE06 made self-consistent with it.", "Coordinates of k are in the reciprocal axes of the conventional cell."], "structure": {"cell": {"a": 9.232, "b": 3.694, "c": 13.888}, "sites": [["Hf", "4c", 0.1604, 0.25, 0.0498], ["Sn", "4c", 0.0439, 0.25, 0.6712], ["S", "4c", 0.0142, 0.25, 0.8933], ["S", "4c", 0.1723, 0.25, 0.4942], ["S", "4c", 0.2691, 0.25, 0.2158]], "relaxed_in": "r²SCAN+rVV10", "starting_structure": "a measured one from the Crystallography Open Database"}, "values": {"band_gap_eV": 1.67, "gap_type": "direct", "valence_top_at": "near k = (0.15, 0, 0)", "conduction_bottom_at": "near k = (0.15, 0, 0)", "least_direct_gap_eV": 1.67, "band_gap_with_spin_orbit_eV": 1.67, "least_direct_gap_with_spin_orbit_eV": 1.67}, "ground_state": {"method": "r²SCAN+rVV10", "program": "dft", "energy_above_hull_meV_per_atom": 0, "band_gap_eV": 1.26, "band_gap_with_spin_orbit_eV": 1.26, "magnetic_order": "none"}, "notes_on_the_results": {"notes": ["The conduction bands are as low at Γ, to within 0.01 eV."]}, "run_times": {"this_property": ["HSE06 single point with band energies (20 atoms, 32 k-points, bands at 4 k-points): 55 s on 32 vCPUs (AMD EPYC).", "HSE06 single point with band energies (20 atoms, 10 k-points, bands at 2 k-points): 16 s on 16 vCPUs (AMD EPYC).", "HSE06+SOC single point with band energies (20 atoms, 10 k-points, bands at 2 k-points): 2.1 min on 32 vCPUs (AMD EPYC).", "Together these used 1.7 vCPU-hours."]}}